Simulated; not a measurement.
{"material": "amorphous Ta₀.₉Zr₀.₁O₁.₄₉N₀.₆₄ on GaN", "family": "amorphous insulators on GaN and silicon carbide", "design": {"channel": "GaN", "host": "Ta", "guest": "Zr", "share": 0.1, "nitrogen": 0.3}, "what": "one periodic stack of amorphous Ta₀.₉Zr₀.₁O₁.₄₉N₀.₆₄ and GaN(0001), with two interfaces", "formula": "Ga120Ta29Zr3H18N143O53", "method": "Quenched from the melt with the learned potential PET-MAD, and partly relaxed in r²SCAN with the channel's inner planes held. The barriers use this stack's line-up, HSE06 edges for the channel, and dielectric-dependent PBE0 edges for the vibrating glass. The channel is two mirrored halves, whose backs are capped with hydrogen and face each other across a gap.", "check_against_measurements": {"summary": "Barriers for holes were compared with 18 photoemission values from three groups, mostly of simple oxides on GaN. A change of insulator within one group's values was 0.63 eV off, against 1.03 eV for predicting no change, but among the metal oxides alone it was hardly better than predicting no change. Barriers for electrons failed the same check (1.6 eV off, no better than no change), and oxynitrides, the interface's own dipole and the other properties are unchecked.", "properties": {"barrier for holes": {"bar": "missed, with an error in a change of 0.63 eV, where 0.5 was allowed and predicting no change gives 1.03", "least_change_taken_as_resolved": "0.65 eV"}}, "failed": {"barrier for electrons": "an error in a change of 1.63 eV, against a bar of 0.50 and 1.60 for predicting no change"}}, "known_limit": "Against 12 measured cases on GaN and SiC, ten of this method's conduction edges were within about 0.8 eV, as often high as low. MgO's was about 3 eV too low, and that of an oxide of Al and Ti 1.5 eV too high. So a change in the barrier for electrons between insulators was no better than predicting none.", "caveats": ["By our own rule, a cell is partly crystallised if its cations' strongest Bragg peak is over half a perfect crystal's. Glassy ones have 0.15 to 0.4 of it, and some lie between.", "The hybrid's gaps of these glasses can miss those of real films by about 2 eV either way. Silica's is 9.9 eV against a measured 8.9 (Afanas'ev and Stesmans, 2000), and MgO's barriers on GaN are 2.3 eV for holes and 0.1 for electrons, against a measured 1.2 and 2.8 (Supardan and colleagues, 2019)."], "against_photoemission": "This very pair wasn't compared. In the check's Ta₂O₅ on GaN, the insulator's conduction edge over the channel's valence edge is 0.78 eV above one group's measured value, and the barrier for holes is 0.44 eV above one group's measured value. Nitrogen moves the valence edge, and this design may miss by another amount.", "quench_ps": 13.8, "partly_crystallised": false, "strongest_bragg_peak_of_the_cations": 0.317, "barriers_ev": {"electrons": 0.751, "holes": -0.077}, "r2scan_gap_at_one_k_point_ev": 1.825, "largest_force_left_ev_angstrom": 0.257, "structure_from_learned_potential": {"lattice_angstrom": [[9.567, 5.524, 0.0], [-9.567, 5.524, 0.0], [0.0, 0.0, 44.199]], "sites_fractional": [["Ga", 0.99, 0.4957, 0.6333], ["Ga", 0.1652, 0.8294, 0.6335], ["Ga", 0.0026, 0.0072, 0.6342], ["Ga", 0.1654, 0.3519, 0.6361], ["Ga", 0.3361, 0.6704, 0.6325], ["Ga", 0.3261, 0.1659, 0.6339], ["Ga", 0.4977, 0.5008, 0.6329], ["Ga", 0.6696, 0.8372, 0.6332], ["Ga", 0.5011, 0.0059, 0.6364], ["Ga", 0.6601, 0.3357, 0.639], ["Ga", 0.8309, 0.6667, 0.636], ["Ga", 0.832, 0.1717, 0.6325], ["N", 0.1626, 0.6623, 0.6199], ["N", 0.3311, 1.0, 0.6202], ["N", 0.1649, 0.1789, 0.6213], ["N", 0.3353, 0.5054, 0.6188], ["N", 0.5025, 0.8405, 0.6198], ["N", 0.496, 0.3309, 0.6202], ["N", 0.6664, 0.6688, 0.6204], ["N", 0.8355, 0.0045, 0.6195], ["N", 0.6641, 0.1723, 0.6214], ["N", 0.824, 0.4983, 0.6202], ["N", 0.9997, 0.8366, 0.6216], ["N", 0.9953, 0.3348, 0.6186], ["Ga", 0.1659, 0.6656, 0.5757], ["Ga", 0.3338, 0.0001, 0.5761], ["Ga", 0.1668, 0.1691, 0.5765], ["Ga", 0.3333, 0.5001, 0.5754], ["Ga", 0.5005, 0.8349, 0.5759], ["Ga", 0.5005, 0.3326, 0.5763], ["Ga", 0.6669, 0.6666, 0.576], ["Ga", 0.8338, 0.0008, 0.5756], ["Ga", 0.6657, 0.168, 0.5767], ["Ga", 0.831, 0.4988, 0.5764], ["Ga", 0.9997, 0.8334, 0.5765], ["Ga", 1.0, 0.3337, 0.5753], ["N", 0.0, 0.5, 0.5616], ["N", 0.1667, 0.8333, 0.5616], ["N", 0.0, 0.0, 0.5616], ["N", 0.1667, 0.3333, 0.5616], ["N", 0.3333, 0.6667, 0.5616], ["N", 0.3333, 0.1667, 0.5616], ["N", 0.5, 0.5, 0.5616], ["N", 0.6667, 0.8333, 0.5616], ["N", 0.5, 0.0, 0.5616], ["N", 0.6667, 0.3333, 0.5616], ["N", 0.8333, 0.6667, 0.5616], ["N", 0.8333, 0.1667, 0.5616], ["Ga", 0.0, 0.5, 0.5173], ["Ga", 0.1667, 0.8333, 0.5173], ["Ga", 0.0, 0.0, 0.5173], ["Ga", 0.1667, 0.3333, 0.5173], ["Ga", 0.3333, 0.6667, 0.5173], ["Ga", 0.3333, 0.1667, 0.5173], ["Ga", 0.5, 0.5, 0.5173], ["Ga", 0.6667, 0.8333, 0.5173], ["Ga", 0.5, 0.0, 0.5173], ["Ga", 0.6667, 0.3333, 0.5173], ["Ga", 0.8333, 0.6667, 0.5173], ["Ga", 0.8333, 0.1667, 0.5173], ["N", 0.1667, 0.6667, 0.5028], ["N", 0.3333, 1.0, 0.5028], ["N", 0.1667, 0.1667, 0.5028], ["N", 0.3333, 0.5, 0.5028], ["N", 0.5, 0.8333, 0.5028], ["N", 0.5, 0.3333, 0.5028], ["N", 0.6667, 0.6667, 0.5028], ["N", 0.8333, 1.0, 0.5028], ["N", 0.6667, 0.1667, 0.5028], ["N", 0.8333, 0.5, 0.5028], ["N", 0.0, 0.8333, 0.5028], ["N", 1.0, 0.3333, 0.5028], ["Ga", 0.1667, 0.6667, 0.4585], ["Ga", 0.3333, 1.0, 0.4585], ["Ga", 0.1667, 0.1667, 0.4585], ["Ga", 0.3333, 0.5, 0.4585], ["Ga", 0.5, 0.8333, 0.4585], ["Ga", 0.5, 0.3333, 0.4585], ["Ga", 0.6667, 0.6667, 0.4585], ["Ga", 0.8333, 1.0, 0.4585], ["Ga", 0.6667, 0.1667, 0.4585], ["Ga", 0.8333, 0.5, 0.4585], ["Ga", 0.0, 0.8333, 0.4585], ["Ga", 1.0, 0.3333, 0.4585], ["N", 0.0, 0.5, 0.444], ["N", 0.1667, 0.8333, 0.444], ["N", 0.0, 0.0, 0.444], ["N", 0.1667, 0.3333, 0.444], ["N", 0.3333, 0.6667, 0.444], ["N", 0.3333, 0.1667, 0.444], ["N", 0.5, 0.5, 0.444], ["N", 0.6667, 0.8333, 0.444], ["N", 0.5, 0.0, 0.444], ["N", 0.6667, 0.3333, 0.444], ["N", 0.8333, 0.6667, 0.444], ["N", 0.8333, 0.1667, 0.444], ["Ga", 0.0, 0.5, 0.3998], ["Ga", 0.1667, 0.8333, 0.3998], ["Ga", 0.0, 0.0, 0.3998], ["Ga", 0.1667, 0.3333, 0.3998], ["Ga", 0.3333, 0.6667, 0.3998], ["Ga", 0.3333, 0.1667, 0.3998], ["Ga", 0.5, 0.5, 0.3998], ["Ga", 0.6667, 0.8333, 0.3998], ["Ga", 0.5, 0.0, 0.3998], ["Ga", 0.6667, 0.3333, 0.3998], ["Ga", 0.8333, 0.6667, 0.3998], ["Ga", 0.8333, 0.1667, 0.3998], ["N", 0.1667, 0.6667, 0.3853], ["N", 0.3333, 1.0, 0.3853], ["N", 0.1667, 0.1667, 0.3853], ["N", 0.3333, 0.5, 0.3853], ["N", 0.5, 0.8333, 0.3853], ["N", 0.5, 0.3333, 0.3853], ["N", 0.6667, 0.6667, 0.3853], ["N", 0.8333, 1.0, 0.3853], ["N", 0.6667, 0.1667, 0.3853], ["N", 0.8333, 0.5, 0.3853], ["N", 0.0, 0.8333, 0.3853], ["N", 1.0, 0.3333, 0.3853], ["H", 0.3333, 1.0, 0.3622], ["H", 0.1667, 0.1667, 0.3622], ["H", 0.3333, 0.5, 0.3622], ["H", 0.5, 0.8333, 0.3622], ["H", 0.6667, 0.6667, 0.3622], ["H", 0.6667, 0.1667, 0.3622], ["H", 0.8333, 0.5, 0.3622], ["H", 0.0, 0.8333, 0.3622], ["H", 1.0, 0.3333, 0.3622], ["Ga", 0.999, 0.4954, 0.0008], ["Ga", 0.1684, 0.8282, 0.998], ["Ga", 0.0062, 0.0009, 0.0031], ["Ga", 0.168, 0.3326, 0.0024], ["Ga", 0.3371, 0.6676, 0.9991], ["Ga", 0.3344, 0.1662, 0.0003], ["Ga", 0.5027, 0.503, 0.0006], ["Ga", 0.6715, 0.8326, 0.9998], ["Ga", 0.4955, 0.9958, 0.9971], ["Ga", 0.6661, 0.3335, 0.9995], ["Ga", 0.8363, 0.6659, 0.0003], ["Ga", 0.833, 0.1655, 0.0082], ["N", 0.169, 0.6623, 0.0144], ["N", 0.332, 0.9963, 0.0139], ["N", 0.1705, 0.1683, 0.0156], ["N", 0.335, 0.5019, 0.0147], ["N", 0.5047, 0.8354, 0.0134], ["N", 0.501, 0.3355, 0.0145], ["N", 0.6723, 0.6683, 0.015], ["N", 0.8353, 0.9992, 0.0153], ["N", 0.6632, 0.1626, 0.0136], ["N", 0.8318, 0.4977, 0.0146], ["N", 0.0042, 0.8309, 0.0148], ["N", 0.9994, 0.331, 0.0165], ["Ga", 0.1677, 0.6667, 0.0584], ["Ga", 0.3327, 0.9989, 0.0581], ["Ga", 0.1681, 0.1672, 0.0594], ["Ga", 0.3342, 0.5014, 0.0588], ["Ga", 0.5004, 0.834, 0.058], ["Ga", 0.5, 0.334, 0.0586], ["Ga", 0.6678, 0.6666, 0.0589], ["Ga", 0.8332, 0.998, 0.06], ["Ga", 0.6636, 0.1658, 0.0591], ["Ga", 0.8328, 0.4998, 0.0587], ["Ga", 0.001, 0.8318, 0.0588], ["Ga", 0.0015, 0.3349, 0.0604], ["N", 0.0, 0.5, 0.0732], ["N", 0.1667, 0.8333, 0.0732], ["N", 0.0, 0.0, 0.0732], ["N", 0.1667, 0.3333, 0.0732], ["N", 0.3333, 0.6667, 0.0732], ["N", 0.3333, 0.1667, 0.0732], ["N", 0.5, 0.5, 0.0732], ["N", 0.6667, 0.8333, 0.0732], ["N", 0.5, 0.0, 0.0732], ["N", 0.6667, 0.3333, 0.0732], ["N", 0.8333, 0.6667, 0.0732], ["N", 0.8333, 0.1667, 0.0732], ["Ga", 0.0, 0.5, 0.1175], ["Ga", 0.1667, 0.8333, 0.1175], ["Ga", 0.0, 0.0, 0.1175], ["Ga", 0.1667, 0.3333, 0.1175], ["Ga", 0.3333, 0.6667, 0.1175], ["Ga", 0.3333, 0.1667, 0.1175], ["Ga", 0.5, 0.5, 0.1175], ["Ga", 0.6667, 0.8333, 0.1175], ["Ga", 0.5, 0.0, 0.1175], ["Ga", 0.6667, 0.3333, 0.1175], ["Ga", 0.8333, 0.6667, 0.1175], ["Ga", 0.8333, 0.1667, 0.1175], ["N", 0.1667, 0.6667, 0.132], ["N", 0.3333, 1.0, 0.132], ["N", 0.1667, 0.1667, 0.132], ["N", 0.3333, 0.5, 0.132], ["N", 0.5, 0.8333, 0.132], ["N", 0.5, 0.3333, 0.132], ["N", 0.6667, 0.6667, 0.132], ["N", 0.8333, 1.0, 0.132], ["N", 0.6667, 0.1667, 0.132], ["N", 0.8333, 0.5, 0.132], ["N", 0.0, 0.8333, 0.132], ["N", 1.0, 0.3333, 0.132], ["Ga", 0.1667, 0.6667, 0.1763], ["Ga", 0.3333, 1.0, 0.1763], ["Ga", 0.1667, 0.1667, 0.1763], ["Ga", 0.3333, 0.5, 0.1763], ["Ga", 0.5, 0.8333, 0.1763], ["Ga", 0.5, 0.3333, 0.1763], ["Ga", 0.6667, 0.6667, 0.1763], ["Ga", 0.8333, 1.0, 0.1763], ["Ga", 0.6667, 0.1667, 0.1763], ["Ga", 0.8333, 0.5, 0.1763], ["Ga", 0.0, 0.8333, 0.1763], ["Ga", 1.0, 0.3333, 0.1763], ["N", 0.0, 0.5, 0.1908], ["N", 0.1667, 0.8333, 0.1908], ["N", 0.0, 0.0, 0.1908], ["N", 0.1667, 0.3333, 0.1908], ["N", 0.3333, 0.6667, 0.1908], ["N", 0.3333, 0.1667, 0.1908], ["N", 0.5, 0.5, 0.1908], ["N", 0.6667, 0.8333, 0.1908], ["N", 0.5, 0.0, 0.1908], ["N", 0.6667, 0.3333, 0.1908], ["N", 0.8333, 0.6667, 0.1908], ["N", 0.8333, 0.1667, 0.1908], ["Ga", 0.0, 0.5, 0.235], ["Ga", 0.1667, 0.8333, 0.235], ["Ga", 0.0, 0.0, 0.235], ["Ga", 0.1667, 0.3333, 0.235], ["Ga", 0.3333, 0.6667, 0.235], ["Ga", 0.3333, 0.1667, 0.235], ["Ga", 0.5, 0.5, 0.235], ["Ga", 0.6667, 0.8333, 0.235], ["Ga", 0.5, 0.0, 0.235], ["Ga", 0.6667, 0.3333, 0.235], ["Ga", 0.8333, 0.6667, 0.235], ["Ga", 0.8333, 0.1667, 0.235], ["N", 0.1667, 0.6667, 0.2495], ["N", 0.3333, 1.0, 0.2495], ["N", 0.1667, 0.1667, 0.2495], ["N", 0.3333, 0.5, 0.2495], ["N", 0.5, 0.8333, 0.2495], ["N", 0.5, 0.3333, 0.2495], ["N", 0.6667, 0.6667, 0.2495], ["N", 0.8333, 1.0, 0.2495], ["N", 0.6667, 0.1667, 0.2495], ["N", 0.8333, 0.5, 0.2495], ["N", 0.0, 0.8333, 0.2495], ["N", 1.0, 0.3333, 0.2495], ["H", 0.3333, 1.0, 0.2726], ["H", 0.1667, 0.1667, 0.2726], ["H", 0.3333, 0.5, 0.2726], ["H", 0.5, 0.8333, 0.2726], ["H", 0.6667, 0.6667, 0.2726], ["H", 0.6667, 0.1667, 0.2726], ["H", 0.8333, 0.5, 0.2726], ["H", 0.0, 0.8333, 0.2726], ["H", 1.0, 0.3333, 0.2726], ["Ta", 0.6655, 0.0092, 0.7778], ["O", 0.7323, 0.5716, 0.7352], ["O", 0.0738, 0.6487, 0.8355], ["N", 0.3037, 0.136, 0.6773], ["O", 0.8526, 0.1638, 0.7878], ["Ta", 0.1281, 0.1016, 0.7138], ["O", 0.8951, 0.2663, 0.9134], ["O", 0.232, 0.1465, 0.873], ["O", 0.966, 0.4532, 0.7891], ["Ta", 0.8316, 0.0343, 0.6964], ["O", 0.4674, 0.9919, 0.955], ["O", 0.872, 0.8525, 0.8446], ["N", 0.8934, 0.6798, 0.7861], ["O", 0.8908, 0.9996, 0.9058], ["Ta", 0.3539, 0.7246, 0.7556], ["O", 0.865, 0.6817, 0.9571], ["O", 0.6247, 0.18, 0.9028], ["O", 0.7997, 0.9209, 0.7779], ["O", 0.3764, 0.1655, 0.8086], ["O", 0.1612, 0.9554, 0.7237], ["N", 0.9552, 0.0731, 0.7312], ["O", 0.0365, 0.9699, 0.7933], ["N", 0.6356, 0.3397, 0.6836], ["Ta", 0.4584, 0.3252, 0.6975], ["N", 0.461, 0.3965, 0.7384], ["O", 0.4284, 0.5417, 0.9056], ["O", 0.6932, 0.2711, 0.8448], ["O", 0.5118, 0.5554, 0.9609], ["Zr", 0.1946, 0.107, 0.8259], ["Ta", 0.023, 0.627, 0.7718], ["Ta", 0.5083, 0.8903, 0.8619], ["Ta", 0.3276, 0.8274, 0.9277], ["O", 0.7017, 0.7425, 0.9064], ["Ta", 0.5265, 0.6885, 0.9328], ["O", 0.2243, 0.501, 0.8158], ["Ta", 0.7703, 0.8841, 0.8745], ["N", 0.9726, 0.4736, 0.9589], ["O", 0.5073, 0.8046, 0.7831], ["Ta", 0.2729, 0.3908, 0.7482], ["N", 0.6022, 0.1345, 0.765], ["Ta", 0.4378, 0.6038, 0.8231], ["N", 0.6866, 0.8629, 0.6761], ["Ta", 0.1778, 0.9485, 0.8846], ["O", 0.0016, 0.9933, 0.9622], ["O", 0.7918, 0.3406, 0.7263], ["Ta", 0.492, 0.1891, 0.9331], ["O", 0.9609, 0.5036, 0.6747], ["Ta", 0.6318, 0.1698, 0.7201], ["N", 0.2377, 0.5451, 0.7362], ["Ta", 0.0006, 0.6307, 0.9369], ["Ta", 0.0433, 0.3602, 0.8146], ["O", 0.6008, 0.0188, 0.816], ["N", 0.0119, 0.6148, 0.7286], ["O", 0.445, 0.1452, 0.7239], ["N", 0.0131, 0.8457, 0.9077], ["Ta", 0.2464, 0.8119, 0.827], ["Ta", 0.0527, 0.561, 0.8739], ["O", 0.5964, 0.7661, 0.8501], ["Ta", 0.7727, 0.2201, 0.8769], ["O", 0.4641, 0.3094, 0.906], ["O", 0.4086, 0.5101, 0.7809], ["Ta", 0.8871, 0.8644, 0.9342], ["Ta", 0.315, 0.9805, 0.697], ["O", 0.2363, 0.303, 0.7073], ["O", 0.8475, 0.1841, 0.6749], ["O", 0.9997, 0.0282, 0.6768], ["O", 0.908, 0.5583, 0.8953], ["O", 0.6387, 0.3028, 0.9589], ["N", 0.168, 0.7833, 0.9558], ["Zr", 0.5658, 0.1943, 0.8088], ["O", 0.4702, 0.4685, 0.6735], ["N", 0.6772, 0.012, 0.7247], ["O", 0.6307, 0.389, 0.7889], ["O", 0.0964, 0.3241, 0.7692], ["N", 0.7248, 0.0312, 0.8665], ["O", 0.3478, 0.839, 0.7249], ["O", 0.1928, 0.1782, 0.757], ["O", 0.8274, 0.6485, 0.6771], ["N", 0.072, 0.199, 0.8189], ["Zr", 0.1576, 0.5893, 0.6953], ["O", 0.3503, 0.1713, 0.9596], ["Ta", 0.3455, 0.364, 0.8861], ["O", 0.6973, 0.832, 0.9579], ["N", 0.5012, 0.0095, 0.6806], ["Ta", 0.845, 0.8028, 0.8025], ["O", 0.5076, 0.7267, 0.7295], ["O", 0.6409, 0.657, 0.8016], ["N", 0.3622, 0.7287, 0.8398], ["O", 0.3627, 0.7031, 0.6745], ["Ta", 0.5249, 0.8415, 0.6973], ["Ta", 0.8347, 0.5236, 0.7052], ["O", 0.1444, 0.3401, 0.9622], ["O", 0.19, 0.8113, 0.675], ["N", 0.4044, 0.4518, 0.8473], ["Ta", 0.6049, 0.513, 0.7676], ["N", 0.9738, 0.3754, 0.856], ["O", 0.3815, 0.7092, 0.9568], ["N", 0.4828, 0.8251, 0.9036], ["O", 0.3407, 0.0076, 0.9118], ["N", 0.2242, 0.7631, 0.7834], ["N", 0.1466, 0.9124, 0.8416], ["Ta", 0.0713, 0.3853, 0.9293], ["O", 0.4077, 0.9816, 0.8493], ["Ta", 0.9968, 0.1129, 0.7772], ["O", 0.1567, 0.4424, 0.6707], ["O", 0.2123, 0.7869, 0.8855], ["O", 0.1712, 0.3345, 0.9002], ["N", 0.1502, 0.5789, 0.9133]]}, "structure_after_r2scan": {"lattice_angstrom": [[9.567, 5.524, 0.0], [-9.567, 5.524, 0.0], [0.0, 0.0, 44.199]], "sites_fractional": [["Ga", 0.9886, 0.4933, 0.6327], ["Ga", 0.1643, 0.8273, 0.6331], ["Ga", 0.0007, 0.0035, 0.6343], ["Ga", 0.1641, 0.3471, 0.636], ["Ga", 0.3345, 0.6673, 0.6321], ["Ga", 0.3247, 0.1623, 0.6347], ["Ga", 0.496, 0.4964, 0.6333], ["Ga", 0.6676, 0.8331, 0.6333], ["Ga", 0.5002, 0.002, 0.6367], ["Ga", 0.6589, 0.3311, 0.6385], ["Ga", 0.8292, 0.6628, 0.636], ["Ga", 0.8306, 0.1681, 0.6332], ["N", 0.1617, 0.66, 0.6195], ["N", 0.3309, 0.9977, 0.6202], ["N", 0.1637, 0.1749, 0.6215], ["N", 0.3341, 0.5019, 0.619], ["N", 0.5015, 0.8373, 0.6198], ["N", 0.4945, 0.3273, 0.6202], ["N", 0.6646, 0.6647, 0.6205], ["N", 0.8339, 0.0014, 0.6197], ["N", 0.6635, 0.1684, 0.6212], ["N", 0.8229, 0.4955, 0.6199], ["N", 0.9979, 0.8333, 0.6215], ["N", 0.9939, 0.3313, 0.6188], ["Ga", 0.1659, 0.6655, 0.5756], ["Ga", 0.334, 0.0002, 0.5762], ["Ga", 0.1668, 0.1688, 0.5767], ["Ga", 0.3333, 0.4997, 0.5755], ["Ga", 0.5006, 0.8349, 0.5759], ["Ga", 0.5001, 0.3321, 0.5764], ["Ga", 0.6666, 0.6661, 0.5762], ["Ga", 0.8336, 0.0006, 0.5757], ["Ga", 0.6657, 0.1676, 0.5768], ["Ga", 0.8308, 0.4987, 0.5763], ["Ga", 0.9992, 0.833, 0.5765], ["Ga", 0.9996, 0.333, 0.5755], ["N", 0.0, 0.5, 0.5616], ["N", 0.1667, 0.8333, 0.5616], ["N", 0.0, 0.0, 0.5616], ["N", 0.1667, 0.3333, 0.5616], ["N", 0.3333, 0.6667, 0.5616], ["N", 0.3333, 0.1667, 0.5616], ["N", 0.5, 0.5, 0.5616], ["N", 0.6667, 0.8333, 0.5616], ["N", 0.5, 0.0, 0.5616], ["N", 0.6667, 0.3333, 0.5616], ["N", 0.8333, 0.6667, 0.5616], ["N", 0.8333, 0.1667, 0.5616], ["Ga", 0.0, 0.5, 0.5173], ["Ga", 0.1667, 0.8333, 0.5173], ["Ga", 0.0, 0.0, 0.5173], ["Ga", 0.1667, 0.3333, 0.5173], ["Ga", 0.3333, 0.6667, 0.5173], ["Ga", 0.3333, 0.1667, 0.5173], ["Ga", 0.5, 0.5, 0.5173], ["Ga", 0.6667, 0.8333, 0.5173], ["Ga", 0.5, 0.0, 0.5173], ["Ga", 0.6667, 0.3333, 0.5173], ["Ga", 0.8333, 0.6667, 0.5173], ["Ga", 0.8333, 0.1667, 0.5173], ["N", 0.1667, 0.6667, 0.5028], ["N", 0.3333, 1.0, 0.5028], ["N", 0.1667, 0.1667, 0.5028], ["N", 0.3333, 0.5, 0.5028], ["N", 0.5, 0.8333, 0.5028], ["N", 0.5, 0.3333, 0.5028], ["N", 0.6667, 0.6667, 0.5028], ["N", 0.8333, 1.0, 0.5028], ["N", 0.6667, 0.1667, 0.5028], ["N", 0.8333, 0.5, 0.5028], ["N", 0.0, 0.8333, 0.5028], ["N", 1.0, 0.3333, 0.5028], ["Ga", 0.1667, 0.6667, 0.4585], ["Ga", 0.3333, 1.0, 0.4585], ["Ga", 0.1667, 0.1667, 0.4585], ["Ga", 0.3333, 0.5, 0.4585], ["Ga", 0.5, 0.8333, 0.4585], ["Ga", 0.5, 0.3333, 0.4585], ["Ga", 0.6667, 0.6667, 0.4585], ["Ga", 0.8333, 1.0, 0.4585], ["Ga", 0.6667, 0.1667, 0.4585], ["Ga", 0.8333, 0.5, 0.4585], ["Ga", 0.0, 0.8333, 0.4585], ["Ga", 1.0, 0.3333, 0.4585], ["N", 0.0, 0.5, 0.444], ["N", 0.1667, 0.8333, 0.444], ["N", 0.0, 0.0, 0.444], ["N", 0.1667, 0.3333, 0.444], ["N", 0.3333, 0.6667, 0.444], ["N", 0.3333, 0.1667, 0.444], ["N", 0.5, 0.5, 0.444], ["N", 0.6667, 0.8333, 0.444], ["N", 0.5, 0.0, 0.444], ["N", 0.6667, 0.3333, 0.444], ["N", 0.8333, 0.6667, 0.444], ["N", 0.8333, 0.1667, 0.444], ["Ga", 0.0, 0.5, 0.3998], ["Ga", 0.1667, 0.8333, 0.3998], ["Ga", 0.0, 0.0, 0.3998], ["Ga", 0.1667, 0.3333, 0.3998], ["Ga", 0.3333, 0.6667, 0.3998], ["Ga", 0.3333, 0.1667, 0.3998], ["Ga", 0.5, 0.5, 0.3998], ["Ga", 0.6667, 0.8333, 0.3998], ["Ga", 0.5, 0.0, 0.3998], ["Ga", 0.6667, 0.3333, 0.3998], ["Ga", 0.8333, 0.6667, 0.3998], ["Ga", 0.8333, 0.1667, 0.3998], ["N", 0.1667, 0.6667, 0.3853], ["N", 0.3333, 1.0, 0.3853], ["N", 0.1667, 0.1667, 0.3853], ["N", 0.3333, 0.5, 0.3853], ["N", 0.5, 0.8333, 0.3853], ["N", 0.5, 0.3333, 0.3853], ["N", 0.6667, 0.6667, 0.3853], ["N", 0.8333, 1.0, 0.3853], ["N", 0.6667, 0.1667, 0.3853], ["N", 0.8333, 0.5, 0.3853], ["N", 0.0, 0.8333, 0.3853], ["N", 1.0, 0.3333, 0.3853], ["H", 0.3333, 1.0, 0.3622], ["H", 0.1667, 0.1667, 0.3622], ["H", 0.3333, 0.5, 0.3622], ["H", 0.5, 0.8333, 0.3622], ["H", 0.6667, 0.6667, 0.3622], ["H", 0.6667, 0.1667, 0.3622], ["H", 0.8333, 0.5, 0.3622], ["H", 0.0, 0.8333, 0.3622], ["H", 1.0, 0.3333, 0.3622], ["Ga", 0.002, 0.4993, 0.9974], ["Ga", 0.1708, 0.8288, 0.9986], ["Ga", 0.0063, 0.002, 0.0021], ["Ga", 0.1683, 0.3339, 0.0003], ["Ga", 0.3383, 0.6689, 0.0], ["Ga", 0.3369, 0.1686, 0.0007], ["Ga", 0.5037, 0.5028, 0.0005], ["Ga", 0.6717, 0.833, 0.9993], ["Ga", 0.5014, 0.0014, 0.0006], ["Ga", 0.6694, 0.3378, 0.9997], ["Ga", 0.8402, 0.6674, 0.9983], ["Ga", 0.8361, 0.168, 0.0078], ["N", 0.1696, 0.6624, 0.0145], ["N", 0.3338, 0.9987, 0.0147], ["N", 0.1708, 0.1694, 0.015], ["N", 0.3351, 0.5014, 0.0144], ["N", 0.5067, 0.8366, 0.0144], ["N", 0.5036, 0.3372, 0.0151], ["N", 0.6747, 0.6689, 0.0144], ["N", 0.8357, 0.0003, 0.0152], ["N", 0.6683, 0.1688, 0.0146], ["N", 0.8371, 0.5014, 0.0138], ["N", 0.0061, 0.8331, 0.0143], ["N", 0.0015, 0.3352, 0.0154], ["Ga", 0.1669, 0.666, 0.0582], ["Ga", 0.3322, 0.9991, 0.0585], ["Ga", 0.1678, 0.1675, 0.0589], ["Ga", 0.3337, 0.5007, 0.0585], ["Ga", 0.5008, 0.8335, 0.0585], ["Ga", 0.5004, 0.3343, 0.0587], ["Ga", 0.6684, 0.6667, 0.0583], ["Ga", 0.833, 0.9981, 0.0597], ["Ga", 0.665, 0.1671, 0.0594], ["Ga", 0.8343, 0.5009, 0.0579], ["Ga", 0.0009, 0.832, 0.0583], ["Ga", 0.0021, 0.3362, 0.0594], ["N", 0.0, 0.5, 0.0732], ["N", 0.1667, 0.8333, 0.0732], ["N", 0.0, 0.0, 0.0732], ["N", 0.1667, 0.3333, 0.0732], ["N", 0.3333, 0.6667, 0.0732], ["N", 0.3333, 0.1667, 0.0732], ["N", 0.5, 0.5, 0.0732], ["N", 0.6667, 0.8333, 0.0732], ["N", 0.5, 0.0, 0.0732], ["N", 0.6667, 0.3333, 0.0732], ["N", 0.8333, 0.6667, 0.0732], ["N", 0.8333, 0.1667, 0.0732], ["Ga", 0.0, 0.5, 0.1175], ["Ga", 0.1667, 0.8333, 0.1175], ["Ga", 0.0, 0.0, 0.1175], ["Ga", 0.1667, 0.3333, 0.1175], ["Ga", 0.3333, 0.6667, 0.1175], ["Ga", 0.3333, 0.1667, 0.1175], ["Ga", 0.5, 0.5, 0.1175], ["Ga", 0.6667, 0.8333, 0.1175], ["Ga", 0.5, 0.0, 0.1175], ["Ga", 0.6667, 0.3333, 0.1175], ["Ga", 0.8333, 0.6667, 0.1175], ["Ga", 0.8333, 0.1667, 0.1175], ["N", 0.1667, 0.6667, 0.132], ["N", 0.3333, 1.0, 0.132], ["N", 0.1667, 0.1667, 0.132], ["N", 0.3333, 0.5, 0.132], ["N", 0.5, 0.8333, 0.132], ["N", 0.5, 0.3333, 0.132], ["N", 0.6667, 0.6667, 0.132], ["N", 0.8333, 1.0, 0.132], ["N", 0.6667, 0.1667, 0.132], ["N", 0.8333, 0.5, 0.132], ["N", 0.0, 0.8333, 0.132], ["N", 1.0, 0.3333, 0.132], ["Ga", 0.1667, 0.6667, 0.1763], ["Ga", 0.3333, 1.0, 0.1763], ["Ga", 0.1667, 0.1667, 0.1763], ["Ga", 0.3333, 0.5, 0.1763], ["Ga", 0.5, 0.8333, 0.1763], ["Ga", 0.5, 0.3333, 0.1763], ["Ga", 0.6667, 0.6667, 0.1763], ["Ga", 0.8333, 1.0, 0.1763], ["Ga", 0.6667, 0.1667, 0.1763], ["Ga", 0.8333, 0.5, 0.1763], ["Ga", 0.0, 0.8333, 0.1763], ["Ga", 1.0, 0.3333, 0.1763], ["N", 0.0, 0.5, 0.1908], ["N", 0.1667, 0.8333, 0.1908], ["N", 0.0, 0.0, 0.1908], ["N", 0.1667, 0.3333, 0.1908], ["N", 0.3333, 0.6667, 0.1908], ["N", 0.3333, 0.1667, 0.1908], ["N", 0.5, 0.5, 0.1908], ["N", 0.6667, 0.8333, 0.1908], ["N", 0.5, 0.0, 0.1908], ["N", 0.6667, 0.3333, 0.1908], ["N", 0.8333, 0.6667, 0.1908], ["N", 0.8333, 0.1667, 0.1908], ["Ga", 0.0, 0.5, 0.235], ["Ga", 0.1667, 0.8333, 0.235], ["Ga", 0.0, 0.0, 0.235], ["Ga", 0.1667, 0.3333, 0.235], ["Ga", 0.3333, 0.6667, 0.235], ["Ga", 0.3333, 0.1667, 0.235], ["Ga", 0.5, 0.5, 0.235], ["Ga", 0.6667, 0.8333, 0.235], ["Ga", 0.5, 0.0, 0.235], ["Ga", 0.6667, 0.3333, 0.235], ["Ga", 0.8333, 0.6667, 0.235], ["Ga", 0.8333, 0.1667, 0.235], ["N", 0.1667, 0.6667, 0.2495], ["N", 0.3333, 1.0, 0.2495], ["N", 0.1667, 0.1667, 0.2495], ["N", 0.3333, 0.5, 0.2495], ["N", 0.5, 0.8333, 0.2495], ["N", 0.5, 0.3333, 0.2495], ["N", 0.6667, 0.6667, 0.2495], ["N", 0.8333, 1.0, 0.2495], ["N", 0.6667, 0.1667, 0.2495], ["N", 0.8333, 0.5, 0.2495], ["N", 0.0, 0.8333, 0.2495], ["N", 1.0, 0.3333, 0.2495], ["H", 0.3333, 1.0, 0.2726], ["H", 0.1667, 0.1667, 0.2726], ["H", 0.3333, 0.5, 0.2726], ["H", 0.5, 0.8333, 0.2726], ["H", 0.6667, 0.6667, 0.2726], ["H", 0.6667, 0.1667, 0.2726], ["H", 0.8333, 0.5, 0.2726], ["H", 0.0, 0.8333, 0.2726], ["H", 1.0, 0.3333, 0.2726], ["Ta", 0.6533, 0.9918, 0.7778], ["O", 0.7094, 0.5312, 0.734], ["O", 0.0706, 0.6473, 0.8322], ["N", 0.3033, 0.1316, 0.6781], ["O", 0.841, 0.1407, 0.7908], ["Ta", 0.1242, 0.0894, 0.7142], ["O", 0.8792, 0.2434, 0.9115], ["O", 0.2438, 0.1416, 0.8721], ["O", 0.9518, 0.435, 0.7873], ["Ta", 0.8249, 0.0194, 0.697], ["O", 0.4948, 0.0125, 0.9588], ["O", 0.8474, 0.8205, 0.8447], ["N", 0.8623, 0.651, 0.7838], ["O", 0.8834, 0.9776, 0.9024], ["Ta", 0.3388, 0.7098, 0.7556], ["O", 0.8709, 0.6837, 0.9559], ["O", 0.6206, 0.1798, 0.9036], ["O", 0.786, 0.9024, 0.7777], ["O", 0.3342, 0.0527, 0.807], ["O", 0.167, 0.95, 0.7249], ["N", 0.947, 0.05, 0.7317], ["O", 0.0199, 0.9462, 0.7948], ["N", 0.6337, 0.3263, 0.6827], ["Ta", 0.4589, 0.3169, 0.6982], ["N", 0.4436, 0.3869, 0.7384], ["O", 0.4099, 0.5341, 0.9056], ["O", 0.6587, 0.239, 0.8439], ["O", 0.5055, 0.5422, 0.9604], ["Zr", 0.1829, 0.0826, 0.8268], ["Ta", 0.0075, 0.6103, 0.7717], ["Ta", 0.4894, 0.8716, 0.8634], ["Ta", 0.3597, 0.8614, 0.9339], ["O", 0.6913, 0.7244, 0.9069], ["Ta", 0.5187, 0.6766, 0.9331], ["O", 0.2028, 0.4838, 0.8166], ["Ta", 0.7502, 0.8602, 0.874], ["N", 0.9953, 0.4882, 0.955], ["O", 0.4959, 0.7892, 0.7817], ["Ta", 0.2563, 0.3745, 0.7484], ["N", 0.606, 0.1268, 0.7638], ["Ta", 0.4169, 0.59, 0.8228], ["N", 0.6818, 0.8494, 0.6763], ["Ta", 0.1907, 0.9449, 0.8869], ["O", 0.9855, 0.9906, 0.9615], ["O", 0.7977, 0.326, 0.7237], ["Ta", 0.5038, 0.2144, 0.9329], ["O", 0.9595, 0.4974, 0.674], ["Ta", 0.6349, 0.1597, 0.718], ["N", 0.2228, 0.5303, 0.7366], ["Ta", 0.0385, 0.6501, 0.9293], ["Ta", 0.025, 0.3349, 0.8125], ["O", 0.569, 0.9955, 0.8148], ["N", 0.0011, 0.6023, 0.7288], ["O", 0.4513, 0.1431, 0.7236], ["N", 0.028, 0.8497, 0.9112], ["Ta", 0.2429, 0.8214, 0.8239], ["Ta", 0.0229, 0.5332, 0.8675], ["O", 0.5703, 0.7422, 0.8508], ["Ta", 0.753, 0.1984, 0.8753], ["O", 0.4728, 0.3266, 0.9059], ["O", 0.3906, 0.4953, 0.7811], ["Ta", 0.8825, 0.8514, 0.9343], ["Ta", 0.3153, 0.9728, 0.6975], ["O", 0.2215, 0.2885, 0.7079], ["O", 0.8347, 0.1688, 0.6758], ["O", 0.9956, 0.0197, 0.6769], ["O", 0.9056, 0.5677, 0.891], ["O", 0.6524, 0.3237, 0.9588], ["N", 0.1838, 0.7903, 0.9571], ["Zr", 0.5453, 0.1704, 0.8062], ["O", 0.4672, 0.4563, 0.6737], ["N", 0.6702, 0.9934, 0.7253], ["O", 0.5806, 0.3617, 0.7907], ["O", 0.0741, 0.3006, 0.7682], ["N", 0.7035, 0.0086, 0.8657], ["O", 0.3424, 0.8274, 0.7243], ["O", 0.1834, 0.1626, 0.7578], ["O", 0.8214, 0.6377, 0.677], ["N", 0.0717, 0.1845, 0.8179], ["Zr", 0.1519, 0.577, 0.6952], ["O", 0.3605, 0.1844, 0.9604], ["Ta", 0.3353, 0.3573, 0.8857], ["O", 0.6904, 0.8242, 0.9577], ["N", 0.5011, 0.0014, 0.6807], ["Ta", 0.8255, 0.7797, 0.8022], ["O", 0.4928, 0.7053, 0.7289], ["O", 0.6216, 0.6419, 0.8014], ["N", 0.3445, 0.7244, 0.8373], ["O", 0.3558, 0.6954, 0.6739], ["Ta", 0.5196, 0.8266, 0.6978], ["Ta", 0.8269, 0.5095, 0.7043], ["O", 0.1345, 0.3275, 0.9603], ["O", 0.188, 0.812, 0.6744], ["N", 0.3895, 0.439, 0.8464], ["Ta", 0.5882, 0.5, 0.7677], ["N", 0.9366, 0.3455, 0.852], ["O", 0.3861, 0.7111, 0.9585], ["N", 0.4769, 0.8169, 0.9055], ["O", 0.3551, 0.0264, 0.9159], ["N", 0.2098, 0.7509, 0.7811], ["N", 0.1272, 0.8926, 0.8458], ["Ta", 0.0531, 0.3684, 0.9274], ["O", 0.3813, 0.9592, 0.8583], ["Ta", 0.9829, 0.089, 0.7772], ["O", 0.1544, 0.4321, 0.6711], ["O", 0.2103, 0.7827, 0.8993], ["O", 0.1579, 0.3147, 0.8986], ["N", 0.1223, 0.541, 0.904]]}, "definitions": "The barrier for holes is the channel's valence edge less the insulator's, and that for electrons is the insulator's conduction edge less the channel's. By our own rule, the glass's valence edge passes over one filled level for every 20 anions, which in oxides usually puts it 0.2 to 0.7 eV under the highest, and with nitrogen can put it further. Its conduction edge passes over up to as many empty levels that are spread over fewer than ten atoms.", "run_times": ["r²SCAN and HSE06 on the channel's crystal (4 atoms): 11 s on 16 vCPUs (Intel Xeon).", "melt, quench and vibrations of the glass with PET-MAD, 6 runs (97 atoms): 1,882 to 1,998 s each on 4 vCPUs (AMD EPYC).", "r²SCAN relaxation of the glass in the DFT code, 6 runs (97 atoms): 167 to 480 s each on 16 vCPUs (AMD EPYC).", "levels of the glass in the DFT code, once with HSE06 and twice with dielectric-dependent PBE0, 6 runs (97 atoms): 187 to 452 s each on 16 vCPUs (AMD EPYC, Intel Xeon).", "melt and quench of the insulator on the channel with PET-MAD, 10 runs (276 atoms): 668 to 2,057 s each on 16 vCPUs (AMD EPYC, Intel Xeon).", "r²SCAN relaxation of the stack in the DFT code, 10 runs (366 atoms): 450 to 1,135 s each on 16 vCPUs (AMD EPYC, Intel Xeon)."]}